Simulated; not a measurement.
{"formula": "Ca2CoIrN2", "space_group": "Pmmm", "property": "magnetic ground state among collinear orders", "method": {"name": "r²SCAN", "program": "dft", "known_error": "On metals of V to Ni other than oxides and halides in our tests, it told rightly whether a magnet has a net moment or is an antiferromagnet in 82 of 96, made strong magnets' net moments 14% too large on average, and gave moments to 13 of 22 that have no magnetic order. Its competing phases and elements may have used one too. Put on one zero, their energies agreed within 0.13 meV per atom in nine of ten, but about one magnetic run in fifty ended in another state."}, "notes": ["The moments are spins alone, and a site's is that within a sphere whose radius is about 0.4 of its atom's shortest bond.", "The values with spin–orbit coupling rest on a further run, with no atom moved and the spins started along c. All the others leave it out.", "Plain r²SCAN's moments in the antiferromagnetic metals that we tested were about right where the measured ones are large, but 1 to 2 μB too high where those are about 2 μB or less. Plain r²SCAN also gives moments, small or large, to many metals that have no magnetic order."], "caution": "Some of these results are doubtful; see the notes after them.", "structure": {"cell": {"a": 3.564, "b": 3.71, "c": 7.14}, "sites": [["Ca", "2q", 0, 0, 0.2455], ["Co", "1f", 0.5, 0.5, 0], ["Ir", "1h", 0.5, 0.5, 0.5], ["N", "1d", 0.5, 0, 0.5], ["N", "1e", 0, 0.5, 0]], "relaxed_in": "r²SCAN", "starting_structure": "a calculated one from the Open Quantum Materials Database"}, "values": {"magnetic_order": "antiferromagnetic", "kind_of_order_is_decided_in_this_method": true, "net_moment_μB_per_formula_unit": 0.0, "site_moments_μB": {"Co": [1.48, -1.48]}, "with_spin_orbit": {"sizes_of_spin_moments_μB": {"Co": 1.47}}, "without_it_on_the_same_k_points": {"sizes_of_spin_moments_μB": {"Co": 1.49}}, "list_of_orders": [{"order": "the ground state's order (spins opposed in all of the Co–Co pairs at 3.65 Å, all at 3.71 Å and all at 6.94 Å)", "energy_meV_per_magnetic_atom": -131}, {"order": "spins opposed in all of the Co–Co pairs at 3.65 Å, all at 3.71 Å and none at 6.94 Å", "energy_meV_per_magnetic_atom": -130}, {"order": "spins opposed in all of the Co–Co pairs at 3.65 Å, half at 3.71 Å and none at 6.94 Å", "energy_meV_per_magnetic_atom": -118}, {"order": "spins opposed in all of the Co–Co pairs at 3.65 Å, half at 3.71 Å and all at 6.94 Å", "energy_meV_per_magnetic_atom": -118}, {"order": "parallel spins (1.8 μB on Co)", "energy_meV_per_magnetic_atom": 0}]}, "ground_state": {"method": "r²SCAN", "program": "dft", "energy_above_hull_meV_per_atom": 1}, "notes_on_the_results": {"notes": ["By their coarse meshes of k-points, the list's energies can be several meV off.", "Spins are opposed in all of the Co–Co pairs at 3.56 Å and in all at 3.71 Å. The spins form alternating (111) layers, 2.4 Å apart. The pairs that N bridges at over 140° are Co–N–Co at 3.56 Å (180°), all opposed.", "This is the lowest state found from 12 collinear starts. The list's distances and energies, per Co, are from rougher runs with fewer k-points, on the structure relaxed from parallel spins. With the two compared states relaxed and with the full k-points, this state lies 188 meV per Co below parallel spins. The list leaves out further states, from −112 up.", "Without a U, r²SCAN may turn an insulating nitride with moments into a metal: in our tests HSE06 opened a gap of over 0.3 eV in 12 of 40 such metals.", "Spin–orbit coupling takes the ground state's density of states at the Fermi level from 0.21 to 0.16 per eV per atom."]}}